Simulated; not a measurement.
{"formula": "VF3", "space_group": "I4_1/a", "property": "effective masses", "method": {"name": "r²SCAN+U without spin–orbit coupling or phonons, as the bare bands' conductivity masses, averaged over each edge's carriers at 300 K", "program": "The DFT code and BoltzTraP2 26.3.1"}, "notes": ["A carrier's mass is the harmonic mean over directions.", "The distance to the next band is the least at one k-point, among the states within 0.1 eV of the edge.", "A density-of-states mass is that of one band with both spins which would hold as many carriers.", "The moments are held in their order, which a real crystal may have lost at 300 K. Another order, even of nearly the same energy, can halve or double a heavy mass.", "These masses can depend strongly on the U, and with the same U two codes differed by a quarter in one of our tests. Real carriers in such a crystal may hop as small polarons, which are left out.", "The remaining notes are on the crystal's structure and ground state.", "In our tests on five chlorides and bromides, the gap in r²SCAN with a U was up to 1.5 eV too narrow. We have tested no fluoride, whose gap may be several eV too narrow.", "r²SCAN+U can choose the wrong magnetic order, or give one to a crystal that really has none.", "With a U, an order of the d orbitals can distort a crystal far more than it really does."], "caution": "Some of these results are doubtful; see the notes after them.", "values": {"electron_mass_mₑ": 6.0, "electron_masses_by_direction_mₑ": {"in the ab plane": 5.2, "along c": 8.6}, "electron_density_of_states_mass_mₑ": 3.5, "effective_density_of_conduction_states_at_300_K_per_cm3": 1.6e+20, "conduction_bottom_at": "Γ", "distance_to_the_next_conduction_band_of_its_spin_eV": 0.19, "distance_to_the_conduction_bottom_of_the_other_spin_eV": 1.35, "hole_mass_mₑ": 5.6, "hole_masses_by_direction_mₑ": {"in the ab plane": 5.9, "along c": 5.2}, "hole_density_of_states_mass_mₑ": 3.4, "effective_density_of_valence_states_at_300_K_per_cm3": 1.6e+20, "valence_top_at": "Γ", "distance_to_the_next_valence_band_of_its_spin_eV": 0.16, "distance_to_the_valence_top_of_the_other_spin_eV": "over 3"}, "structure": {"origin_choice": 2, "cell": {"a": 7.322, "c": 10.391}, "sites": [["V", "8c", 0, 0, 0], ["F", "8e", 0, 0.25, 0.3107], ["F", "16f", 0.1863, 0.0622, 0.1213]], "relaxed_in": "r²SCAN+U (U = 1 eV on V)", "starting_structure": "a calculated one from the Open Quantum Materials Database"}, "ground_state": {"method": "r²SCAN+U", "program": "dft", "energy_above_hull_meV_per_atom": 15, "magnetic_order": "ferromagnetic"}, "notes_on_the_results": {"notes": ["Holes, whose edge lies at Γ: 5.86 mₑ in the ab plane and 5.24 along c, with a harmonic mean of 5.64. Their density-of-states mass, that of one band with both spins which would hold as many carriers as all their valleys do, is 3.43 mₑ. At the edge's own wavevector, the next band of its spin lies 0.33 eV lower. Among the states within 0.1 eV of the edge, that vertical distance falls to about 0.16 eV. The other spin's edge lies about 3.81 eV lower.", "The gap of these bands, 1.20 eV, is well under HSE06's, 3.00, but HSE06 can overstate the gaps of such compounds, so either may be the nearer.", "The remaining notes are on the crystal's structure and ground state.", "The crystal's structure is within 0.1 Å of space group Fd-3m.", "The crystal's relaxation began in space group Fd-3m with 16 atoms in the primitive cell, and didn't keep that symmetry.", "The crystal lies 15 meV per atom above another structure of this formula, one from the Materials Project in space group R-3c."], "on_the_method": {"known_error": "We have no test on magnets or on bands as narrow as its electrons' and holes', whose masses depend strongly on the functional and the U, and whose real carriers often hop as small polarons."}}, "run_times": {"this_property": ["r²SCAN+U single point with band energies, 4 runs (16 atoms, 144 k-points, spin-polarised): from 10 s (bands at 34 k-points) to 60 s (bands at 320 k-points) on 16 vCPUs (AMD EPYC), summing to 2.2 min.", "BoltzTraP2, band interpolation and Boltzmann transport (16 atoms, 10 bands, 143 irreducible k-points): 6 s on 4 vCPUs (AMD EPYC).", "Together these used 35 vCPU-minutes."]}}